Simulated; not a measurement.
{"formula": "LaMg2ZnP3", "space_group": "P6_3/mmc", "property": "surface energy and band edges", "of": {"face": "(1 0 -1 0)", "termination": "Mg2P (out of Mg2ZnP3), with ZnP2 (out of Mg2ZnP3) at 1.19 Å and 2 La at 2.39 Å beneath it as cut"}, "method": {"name": "r²SCAN on a slab, with HSE06 for the band edges that are marked so", "program": "dft", "known_error": "In our tests on ten faces, ionisation energies were on average 0.4 eV off in HSE06 and 0.8 in r²SCAN, and up to 1.1 and 1.7 too low (MgO), and seven faces' affinities 0.3 and 0.4 eV off on average, and up to 0.9 and 1.2; the surface energy is untested."}, "notes": ["The band edges are the crystal's own, and leave out the face's states in the gap.", "The cut isn't flat, but goes round some atoms.", "The cut breaks 4.5 La–P (2.99 Å), 4.5 Mg–P (2.61 Å) and 2.2 Zn–P (2.38 Å) bonds per nm², for the two new faces together.", "The slab is bare and stoichiometric. A learned potential (PET-OMat) chose its cut and starting positions, from which r²SCAN relaxed it, with its middle held. A reconstruction may have been missed."], "values": {"surface_energy_J_per_m2": 0.76, "ionisation_energy_eV": 4.54, "electron_affinity_eV": 3.75, "ionisation_energy_hse06_eV": 4.82, "electron_affinity_hse06_eV": 3.72, "gap_at_face_eV": 0.55, "filled_surface_states_above_valence_top_eV": 0.25, "tensile_surface_stress_averaged_over_directions_N_per_m": 0.4, "outer_atoms_move_out_from_slab_middle_A": {"Mg": -0.47, "P": -0.02}}, "structure": {"cell": {"a": 4.13, "c": 21.55}, "sites": [["La", "2a", 0, 0, 0], ["Mg", "4f", "1/3", "2/3", 0.6328], ["Zn", "2c", "1/3", "2/3", 0.25], ["P", "2d", "1/3", "2/3", 0.75], ["P", "4f", "1/3", "2/3", 0.0834]], "relaxed_in": "r²SCAN", "starting_structure": "a calculated one, made by putting other elements into a structure from the Materials Project or the Crystallography Open Database and relaxing it with the learned potential PET-OMat", "slab": {"atoms": 70, "thickness_A": 17.9, "surface_cell": {"a": 4.13, "b": 21.55, "gamma": 90.0}}}, "ground_state": {"method": "r²SCAN", "program": "dft", "energy_above_hull_meV_per_atom": 0, "magnetic_order": "none"}, "notes_on_the_results": {"notes": ["The remaining notes are on the crystal's structure and ground state.", "At its size, the gap in r²SCAN is typically 20 to 40% too narrow, by our tests, and can be under half the real one."]}, "run_times": {"this_property": ["The learned potential PET-OMat, first guess at the structure, which DFT may not use (14 atoms): 9 s on 4 vCPUs (Intel Xeon).", "The learned potential PET-OMat, screening and relaxations of candidate slabs, 4 runs (at most 128 atoms): from 35 s (1 face) to 5.5 min (14 faces) on 16 vCPUs (AMD EPYC), summing to 8.9 min.", "r²SCAN relaxation in a fixed cell, 6 runs (cell with vacuum): from 36 s (42 atoms, 12 k-points, 8 steps) to 80 s (70 atoms, 6 k-points, 6 steps) on 16 vCPUs (Intel Xeon), summing to 5.6 min.", "r²SCAN single point, 16 runs: from 13 s (14 atoms, 784 k-points) to 7.5 min (70 atoms, 42 k-points, cell with vacuum) on 16 vCPUs, summing to 23 min.", "r²SCAN single point, 6 runs: from 11 s (14 atoms, 98 k-points) to 42 s (14 atoms, 140 k-points) on 4 vCPUs (Intel Xeon), summing to 3.1 min.", "r²SCAN single point with band energies, 3 runs (cell with vacuum): from 99 s to 2.5 min (both of those: 70 atoms, 14 k-points, bands at 15 k-points) on 16 vCPUs (Intel Xeon), summing to 6.3 min.", "r²SCAN single point with band energies (14 atoms, 98 k-points, bands at 1 k-point): 11 s on 4 vCPUs (Intel Xeon).", "HSE06 single point with band energies (14 atoms, 98 k-points, bands at 2 k-points): 49 s on 16 vCPUs (Intel Xeon).", "HSE06 single point, 3 runs (cell with vacuum): from 95 s (28 atoms, 12 k-points) to 2.4 min (42 atoms, 4 k-points) on 16 vCPUs (Intel Xeon), summing to 6.0 min.", "Together these used 14 vCPU-hours.", "These runs were for 6 cuts of its faces together."]}}